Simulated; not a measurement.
{"material": "an amorphous solid of 30.0% CaO, 10.0% Al₂O₃, 60.0% SiO₂ by moles", "nominal_atomic_percent": {"Al": 6.9, "Ca": 10.34, "O": 62.07, "Si": 20.69}, "how_its_cells_were_made": "The learned potential PET-MAD-S 1.6 cooled 6 melts of about 100 atoms (starting temperature 3700 to 4500 K) at 82 to 98 K/ps, with its pressure corrected to DFT's, to 45% of their starting temperature, and then to 300 K in a few ps. VASP, in r²SCAN+rVV10 without spin, then relaxed each glass's atoms and volume at 0 K. Springs kept the hot anions from pairing. So fast a quench leaves more disorder than a real glass has, and the composition may really crystallise or unmix.", "cell": "Number 2 of 6. One cell's values scatter about the glass's.", "atoms_in_the_cell": {"Al": 8, "Ca": 10, "O": 62, "Si": 20}, "structure": {"method": "A learned potential's quench, last relaxed in r²SCAN+rVV10 by our DFT code.", "cubic_cell_side_angstrom": 11.105, "positions_angstrom": {"Al": [[8.85, 2.6, 3.95], [4.27, 4.61, 1.7], [0.53, 8.83, 10.67], [9.48, 4.04, 8.44], [5.49, 6.92, 4.78], [9.2, 9.35, 7.14], [4.54, 0.09, 10.54], [7.73, 9.33, 1.66]], "Ca": [[5.83, 0.9, 3.09], [10.53, 7.22, 2.96], [6.53, 3.84, 10.53], [10.62, 10.79, 4.55], [3.56, 3.29, 8.74], [3.43, 0.22, 5.74], [0.88, 5.68, 8.36], [9.57, 3.93, 1.02], [8.45, 0.86, 9.29], [0.83, 1.16, 0.43]], "O": [[9.18, 2.01, 2.35], [7.81, 2.13, 0.14], [1.97, 7.12, 6.62], [9.96, 6.15, 1.07], [1.36, 0.84, 5.2], [2.35, 8.84, 2.57], [8.17, 9.3, 0.01], [0.42, 8.57, 4.87], [9.92, 5.1, 7.08], [0.27, 7.16, 10.12], [4.26, 9.59, 10.01], [1.45, 3.29, 4.08], [9.8, 0.6, 0.14], [4.33, 3.49, 0.29], [2.67, 4.72, 2.32], [6.35, 6.19, 3.27], [1.7, 10.03, 0.27], [4.47, 7.66, 3.41], [2.97, 5.31, 8.0], [8.19, 4.2, 3.6], [0.13, 9.68, 9.23], [6.21, 8.48, 1.65], [10.35, 10.68, 7.04], [4.47, 6.23, 5.93], [7.43, 4.88, 1.18], [10.12, 2.41, 8.4], [4.38, 10.41, 3.55], [1.15, 0.86, 8.37], [0.04, 8.63, 1.33], [4.93, 0.88, 1.0], [7.7, 11.07, 1.91], [5.31, 10.01, 7.63], [10.27, 2.22, 4.87], [5.92, 0.65, 9.55], [7.81, 3.71, 8.54], [1.31, 3.4, 9.18], [6.79, 1.1, 7.14], [8.73, 9.53, 5.45], [9.54, 7.65, 7.32], [7.42, 5.86, 7.01], [6.51, 3.57, 6.21], [0.62, 10.98, 2.52], [10.01, 4.92, 9.88], [0.98, 2.97, 6.67], [4.08, 7.74, 8.08], [5.07, 1.57, 5.1], [8.56, 8.53, 3.05], [7.56, 1.67, 4.65], [2.8, 2.13, 2.0], [5.55, 3.82, 2.7], [5.48, 4.52, 8.55], [3.06, 8.94, 5.13], [8.7, 7.14, 9.89], [3.16, 1.32, 10.51], [1.68, 9.71, 7.05], [4.15, 1.29, 7.68], [8.3, 9.66, 8.59], [8.91, 6.83, 5.0], [4.78, 6.18, 1.15], [6.36, 8.15, 9.35], [6.62, 8.16, 5.05], [0.53, 3.24, 1.52]], "Si": [[5.5, 0.51, 7.98], [5.49, 7.18, 2.14], [8.62, 1.1, 1.12], [3.8, 2.01, 0.73], [9.98, 6.41, 10.6], [1.78, 3.39, 2.49], [3.48, 6.55, 7.16], [6.95, 4.67, 2.68], [8.15, 8.29, 4.62], [7.89, 8.55, 9.74], [0.76, 2.32, 5.18], [6.44, 2.0, 5.78], [8.95, 6.34, 6.61], [0.63, 2.39, 8.16], [1.2, 9.71, 1.8], [6.71, 4.46, 7.56], [1.65, 8.54, 5.88], [5.0, 8.85, 8.79], [0.57, 10.51, 7.95], [3.57, 9.08, 3.59]]}}, "density": {"method": "The volume that VASP's r²SCAN+rVV10 gave after the learned potential's quench.", "known_error": "It was 4% from the measured density (root mean square) in 45 oxide glasses and dense films.", "g_per_cm3": 2.63}, "thermal_conductivity": {"method": "Calculated by the harmonic theory of Allen and Feldman, in r²SCAN+rVV10 without spin, by our plane-wave PAW DFT code. That relaxed the cell's atoms again at its volume, to 0.003 eV/Å, and found its force constants by perturbation theory, at 500 eV and Γ. They were interpolated to 4×4×4 wavevectors, with the long-ranged forces of the Born charges. A mode's diffusivity sums its couplings to the others by the heat flux, and we gave that sum's delta function a Gaussian's standard deviation of 1.4 meV, which is four spacings of the lower half of the modes. The modes have Bose–Einstein statistics, and the structure is frozen at every temperature. Anharmonicity, the long free paths of sound waves, any electrons' heat and a film's interfaces are left out.", "known_error": "It usually reads low, and it failed its check on films. For about 55 bulk oxide glasses at room temperature, it gave a median 0.8 of the measured value, and 0.65 to 1.1 for eight in ten. About a quarter of those were measured as diffusivities, which we multiplied by our own heat capacities. For 19 oxide and nitride films the median was 0.8 too, but that range was 0.5 to 1.6, and it predicted the changes between one laboratory's films no better than assuming none. In–Zn and In–Ga–Zn oxides read 0.45 to 0.75, and no oxide of Hf or Zr could be checked. Other temperatures are nearly unchecked, and the cold values can be much lower still, as Si₃N₄'s was at 100 K.", "at_300_k_w_per_m_k": 0.808, "along_x_y_and_z_at_300_k_w_per_m_k": [0.76, 0.788, 0.877], "by_temperature_w_per_m_k": {"100 K": 0.419, "150 K": 0.574, "200 K": 0.678, "250 K": 0.753, "300 K": 0.808, "400 K": 0.883, "500 K": 0.929, "600 K": 0.959}}, "dielectric_response": {"method": "Perturbation theory in r²SCAN+rVV10 by our DFT code, on a shifted 2×2×2 mesh, with the ions' part from the harmonic modes at Γ. One soft mode can dominate that part in a cell.", "known_error": "These weren't themselves checked against measurements. In 356 oxide cells both constants were a median 2% above those of a method in VASP, whose static constant erred by about 25% against measured oxides. That one was 1.6 to 1.8 times too high for five of nine films with much La or Zr, and only 0.4 to 0.6 of the four highest measured constants, those of Nb₂O₅, SrTa₂O₆, LaLuO₃ and a bismuth borate.", "electronic_dielectric_constant": 2.49, "static_dielectric_constant": 6.55, "mean_born_charges_e": {"Al": 2.64, "Ca": 2.35, "O": -1.7, "Si": 3.04}}, "run_times": ["r²SCAN+rVV10 relaxation, perturbation theory with a field and Allen–Feldman sums in our DFT code (100 atoms): 447 s on 16 vCPUs (AMD EPYC)."]}